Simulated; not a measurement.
{"formula": "HfNi4Pd", "space_group": "F-43m", "property": "electric field gradients and quadrupole couplings", "method": {"name": "r²SCAN", "program": "our DFT code", "known_error": "In our tests on 74 crystals, none a known magnet or with a U, 83 quadrupole couplings lay typically 10% from the measured ones, but small ones can be far off, and in four salts with nearly degenerate d orbitals Fe's Mössbauer splittings were mostly 1.6 to 3 times too large."}, "notes": ["The gradients are for atoms at rest. Vzz is the tensor's principal value of largest size. A coupling is the size of eQVzz/h, for the isotope's tabulated quadrupole moment Q (Stone, IAEA, INDC(NDS)-0833, 2021).", "Spin–orbit coupling is left out, which can move the gradients at and beside Hf. In our tests it moved some heavy elements' by next to nothing, and Bi's in Bi₂Se₃ by over half.", "The gradient at Ni is less sure than the known error says. In our repeats of gradients over 0.3 × 10²¹ V/m² that passed our other checks, our DFT code's and VASP's sizes differed by over a quarter at 17 of 48 sites of Ni and 12 of 44 of Ir, against 4% of all others.", "The gradients are those of the magnetic state, whose order, uneven filling of the orbitals or slight distortion can give a site a gradient or an asymmetry that the structure's symmetry forbids. Where it makes a site's atoms differ, the largest is given. An NQR line leaves out the hyperfine field of that order, which would split it."], "caution": "The crystal's structure or ground state is in some doubt; see the notes after the results.", "values": {"sites": {"Hf": {"Vzz_1e21_V_per_m2": 0.0}, "Ni": {"Vzz_1e21_V_per_m2": 0.72, "asymmetry": 0.0, "Vzz_axis": "along ⟨111⟩", "isotope": "61Ni", "quadrupole_coupling_size_MHz": 2.81, "highest_NQR_line_MHz": 1.4}, "Pd": {"Vzz_1e21_V_per_m2": 0.0}}}, "structure": {"cell": {"a": 6.709}, "sites": [["Hf", "4a", 0, 0, 0], ["Ni", "16e", 0.6243, 0.6243, 0.6243], ["Pd", "4c", 0.25, 0.25, 0.25]], "relaxed_in": "r²SCAN", "starting_structure": "a calculated one from the Open Quantum Materials Database"}, "ground_state": {"method": "r²SCAN", "program": "our DFT code", "energy_above_hull_meV_per_atom": 0, "magnetic_order": "ferromagnetic"}, "notes_on_the_results": {"notes": ["Among the atoms of Ni, Vzz lies along 4 different directions.", "By Löwdin's projections, Ni's d orbitals hold 8.83 electrons, and dxy + dx²−y² − (dxz + dyz)/2 − dz² is +0.12, with z along the axis of Vzz. These counts move charge from anions to cations, so they compare only between sites with like neighbours, and to about 0.03 electron. A positive imbalance makes Vzz more positive, but uneven p orbitals, which aren't counted, often outweigh it.", "The remaining notes are on the crystal's structure and ground state.", "DFT often gives a metal weak moments that the real one lacks, so this one's may not be real."]}, "run_times": {"this_property": ["Our DFT code, r²SCAN single point with electric field gradients, 2 runs (6 atoms, spin-polarised): 2.0 min (14×14×14 k-mesh) and 4.1 min (17×17×17 k-mesh) on 4 vCPUs (AMD EPYC).", "Our DFT code, r²SCAN single point (6 atoms, 11×11×11 k-mesh, spin-polarised): 68 s on 4 vCPUs (AMD EPYC).", "Together these used 29 vCPU-minutes."]}}